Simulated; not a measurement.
{"formula": "GaAl14Ge", "space_group": "Amm2", "property": "relaxed structure and formation energy", "method": {"name": "r²SCAN", "program": "dft", "known_error": "On alloys and other crystals with few anions or none in our tests, it missed measured formation enthalpies by 0.05 eV per atom and volumes by 1.5% on average. Its competing phases and elements may have used any of our builds. Put on one zero, their energies agreed within 0.13 meV per atom in nine of ten, but about one magnetic run in fifty ended in another state."}, "notes": ["A learned potential took the relaxation's first steps, and DFT finished it. No distortion of lower symmetry was looked for, except any that an order of spins or orbitals brings, so the crystal may be unstable against one.", "The hull is built from a list of measured and predicted phases of these elements, in the same method. Most of those were relaxed by a learned potential and then loosely by DFT, which in a few left the potential's cell as it was.", "The states at the Fermi level are averaged over about 0.1 eV.", "A label such as Al1 counts that element's sites, in the structure's order.", "The formation energy is relative to α-Ga, fcc Al and diamond Ge.", "Our list of phases has no other structure of this formula, so none was compared."], "values": {"formation_energy_eV_per_atom": 0.065, "energy_above_hull_meV_per_atom": 65, "cohesive_energy_eV_per_atom": 3.5, "band_gap_eV": 0.0, "states_at_fermi_level_per_eV_per_atom": 0.37, "unenhanced_sommerfeld_coefficient_mJ_per_K2_per_mol_of_atoms": 0.88, "density_g_per_cm3": 3.34, "volume_Å3_per_atom": 16.14, "magnetic_order": "none", "dimensions_of_bonding": 3, "is_polar": true, "nearest_neighbours_Å": {"Al–Ge": 2.8, "Al–Al": 2.82, "Ga–Al": 2.82}, "neighbours": {"Ga": "10 Al at 2.82 to 2.86 Å and 2 Ge at 2.84 Å [anticuboctahedron]", "Al1, Al2 and Al6": "12 Al at 2.82 to 2.85 Å [anticuboctahedron]", "Al3": "11 Al at 2.82 to 2.85 Å and 1 Ga at 2.84 Å [cuboctahedron]", "Al4": "11 Al at 2.82 to 2.85 Å and 1 Ge at 2.87 Å [cuboctahedron]", "Al5": "2 Ge at 2.80 and 2.85 Å, 2 Ga at 2.82 and 2.83 Å and 8 Al (1 at 2.83, 4 at 2.85 and 3 at 2.86 Å) [anticuboctahedron]", "Al7": "10 Al at 2.82 to 2.86 Å, 1 Ge at 2.86 Å and 1 Ga at 2.86 Å [cuboctahedron]", "Ge": "10 Al at 2.80 to 2.87 Å and 2 Ga at 2.84 Å [anticuboctahedron]"}, "lowest_mixture_of_other_formulas": [{"formula": "Al", "share_of_atoms": 0.875}, {"formula": "Ga", "share_of_atoms": 0.062}, {"formula": "Ge", "share_of_atoms": 0.062}], "energy_above_that_mixture_meV_per_atom": 65}, "structure": {"cell": {"a": 9.311, "b": 5.683, "c": 9.758}, "sites": [["Ga", "2a", 0, 0, 0], ["Al", "2b", 0.5, 0, 0.1664], ["Al", "2b", 0.5, 0, 0.6664], ["Al", "4c", 0.25, 0, 0.8325], ["Al", "4c", 0.2507, 0, 0.3324], ["Al", "4d", 0, 0.2488, 0.2498], ["Al", "4e", 0.5, 0.2498, 0.9158], ["Al", "8f", 0.2526, 0.2494, 0.0832], ["Ge", "2a", 0, 0, 0.5029]], "relaxed_in": "r²SCAN", "before_relaxation": {"source": "a calculated one from the Alexandria database", "space_group": "Amm2", "cell": {"a": 9.362, "b": 5.837, "c": 9.795}, "sites": [["Ga", "2a", 0, 0, 0], ["Al", "2b", 0.5, 0, 0.1644], ["Al", "2b", 0.5, 0, 0.664], ["Al", "4c", 0.2501, 0, 0.8314], ["Al", "4c", 0.2514, 0, 0.3309], ["Al", "4d", 0, 0.2488, 0.251], ["Al", "4e", 0.5, 0.2482, 0.9134], ["Al", "8f", 0.2531, 0.2491, 0.0822], ["Ge", "2a", 0, 0, 0.5033]]}}, "notes_on_the_results": {"notes": ["No moments survive from a start with parallel spins."]}, "run_times": {"relaxation_and_ground_state": ["The learned potential PET-MAD, first guess at the structure, which DFT may not use (16 atoms): 16 s on 4 vCPUs (AMD EPYC).", "r²SCAN single point, 2 runs (16 atoms): 14 s (120 k-points, light settings) and 15 s (48 k-points, spin-polarised) on 4 vCPUs (AMD EPYC).", "r²SCAN single point, 2 runs (16 atoms): 9 s (120 k-points, spin-polarised, light settings) and 18 s (864 k-points) on 16 vCPUs (AMD EPYC).", "r²SCAN relaxation, 2 runs (16 atoms): 12 s (144 k-points, 7 steps) and 29 s (864 k-points, 5 steps) on 16 vCPUs (AMD EPYC).", "r²SCAN single point with band energies (16 atoms, 180 k-points, bands at 154 k-points): 17 s on 16 vCPUs (AMD EPYC).", "Together these used 26 vCPU-minutes."]}}